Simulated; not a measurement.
{"series": "AlH(CH3)2I* → Al(CH3)2I* + H*, on the clean faces of conductors", "what_changes": "the face", "about": "These values are gathered from the members' own records, and the series may have further members that aren't given here. A pair of members is compared in the methods that have both. The methods disagree on it if two put it in opposite orders, each by more than any stated margin, and it's otherwise too close to tell if one is within that margin. Signs are counted likewise. A percentage is null where the mean size is within the margin. Agreement between methods doesn't show that they're right.", "quantities": [{"quantity": "the reaction's energy, in eV", "methods_and_checks": ["Plane-wave PAW DFT. rev-vdW-DF2 made the structures and vibrations, from starts that learned potentials proposed, and r²SCAN+rVV10, optB88-vdW and RPBE are single points on those structures. optB88-vdW is close kin to rev-vdW-DF2, so their agreement shows little, and RPBE has no dispersion, so it binds large fragments too weakly. A star marks what is adsorbed. Each fragment is alone in its cell on a clean face, where a film that grows is crowded and rough. Energies are electronic, with no zero-point energy unless they say so. Against 9 binding energies of H, O and small molecules on Ru, Rh and Ir, derived from measurements, the mean absolute error was 0.33 eV (29% of the mean size) in rev-vdW-DF2, 0.49 (43%) in r²SCAN+rVV10, 0.33 (29%) in optB88-vdW and 0.29 (25%) in RPBE. In rev-vdW-DF2, all of them were too strong. RPBE's error is mostly that of NH₃ and two alkanes, which it binds too weakly or not at all. In rev-vdW-DF2, 7 differences between them of over 0.2 eV (0.61 on average) were 25% off, and 100% had the right sign. So rev-vdW-DF2 missed our pass mark (0.2 eV and 25%, with differences under 50% off and 85% right in sign). Trends between faces are barely tested. No measured case had a halogen, a precursor or a large ligand, or was on Mo or a compound. In all 26 whole reactions that were checked against tabulated enthalpies (of metal halides, carbonyls and RuO₄), all four methods put the way from the gaseous precursor to the film too far uphill, by a mean 1.6 to 1.9 eV a molecule (47% to 57% of the mean size). Their spread doesn't show this error, and how it's shared among the steps is unknown."], "members": [{"member": "Al₃Sc(111)", "rev-vdW-DF2": -0.25, "r²SCAN+rVV10": -0.29, "optB88-vdW": -0.21, "RPBE": -0.26}, {"member": "Al₃Ta(110)", "rev-vdW-DF2": 0.02, "r²SCAN+rVV10": -0.1, "optB88-vdW": 0.18, "RPBE": 0.27}, {"member": "Al₃Ti(110)", "rev-vdW-DF2": 0.1, "r²SCAN+rVV10": 0.11, "optB88-vdW": 0.13, "RPBE": 0.07}, {"member": "η₂-CuAl(001)", "rev-vdW-DF2": -0.04, "r²SCAN+rVV10": -0.06, "optB88-vdW": 0.01, "RPBE": 0.14}, {"member": "θ-CuAl₂(001)", "rev-vdW-DF2": 0.17, "r²SCAN+rVV10": 0.18, "optB88-vdW": 0.2, "RPBE": 0.27}, {"member": "θ-CuAl₂(101)", "note": "AlH(CH3)2I* is 0.22 eV higher in rev-vdW-DF2 in the lowest pose found with no bond past the usual limit. ", "rev-vdW-DF2": 0.01, "r²SCAN+rVV10": 0.05, "optB88-vdW": 0.02, "RPBE": 0.0}], "agreement": {"margin": 0.05, "all methods but RPBE": {"on_each_member's_sign": {"agree": 3, "disagree": 1, "too_close_to_tell": 2}, "on_each_pair's_order": {"agree": 10, "disagree": 1, "too_close_to_tell": 4}}, "all methods": {"on_each_member's_sign": {"agree": 3, "disagree": 2, "too_close_to_tell": 1}, "on_each_pair's_order": {"agree": 9, "disagree": 4, "too_close_to_tell": 2}}, "r²SCAN+rVV10 against rev-vdW-DF2": {"on_each_member's_sign": {"agree": 3, "disagree": 0, "too_close_to_tell": 3}, "on_each_pair's_order": {"agree": 12, "disagree": 0, "too_close_to_tell": 3}, "mean_difference": -0.02, "mean_absolute_difference_as_percent_of_the_mean_size": 40.7, "mean_absolute_difference_in_changes_between_members_as_percent_of_their_mean_size": 38.7}, "optB88-vdW against rev-vdW-DF2": {"on_each_member's_sign": {"agree": 3, "disagree": 0, "too_close_to_tell": 3}, "on_each_pair's_order": {"agree": 11, "disagree": 0, "too_close_to_tell": 4}, "mean_difference": 0.0533, "mean_absolute_difference_as_percent_of_the_mean_size": 54.2, "mean_absolute_difference_in_changes_between_members_as_percent_of_their_mean_size": 32.4}, "RPBE against rev-vdW-DF2": {"on_each_member's_sign": {"agree": 3, "disagree": 0, "too_close_to_tell": 3}, "on_each_pair's_order": {"agree": 10, "disagree": 2, "too_close_to_tell": 3}, "mean_difference": 0.08, "mean_absolute_difference_as_percent_of_the_mean_size": 98.3, "mean_absolute_difference_in_changes_between_members_as_percent_of_their_mean_size": 82.2}}}, {"quantity": "the barrier, as the rise from the reactants to the highest of them, the top and the products, in eV", "methods_and_checks": ["Plane-wave PAW DFT. rev-vdW-DF2 made the structures and vibrations, from starts that learned potentials proposed, and r²SCAN+rVV10, optB88-vdW and RPBE are single points on those structures. optB88-vdW is close kin to rev-vdW-DF2, so their agreement shows little, and RPBE has no dispersion, so it binds large fragments too weakly. A star marks what is adsorbed. Each fragment is alone in its cell on a clean face, where a film that grows is crowded and rough. Energies are electronic, with no zero-point energy unless they say so. Against 15 barriers of small molecules on Ru, Rh, Ir and NiAl, derived from measurements (three are those of functionals that match molecular beams, one of them RPBE), the mean absolute error was 0.41 eV (46% of the mean size) in rev-vdW-DF2, 0.50 (55%) in r²SCAN+rVV10, 0.35 (39%) in optB88-vdW and 0.16 (18%) in RPBE. On average rev-vdW-DF2 put the 7 from the gas 0.56 eV (77%) too low, the 5 splittings on the surface 0.29 eV (31%) too low and the 3 recombinations 0.28 eV (22%) too high. In rev-vdW-DF2, 29 differences between them of over 0.2 eV (0.87 on average) were 58% off, and 86% had the right sign. So rev-vdW-DF2 missed our pass mark (0.2 eV and 25%, with differences under 50% off and 85% right in sign). RPBE met it. Trends between faces are barely tested. No measured case had a halogen, a precursor or a large ligand, or was on Mo or a silicide. In all 26 whole reactions that were checked against tabulated enthalpies (of metal halides, carbonyls and RuO₄), all four methods put the way from the gaseous precursor to the film too far uphill, by a mean 1.6 to 1.9 eV a molecule (47% to 57% of the mean size). Their spread doesn't show this error, and how it's shared among the steps is unknown."]}]}